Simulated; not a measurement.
{"formula": "Ca2Zn3Sn6", "space_group": "Cmcm", "property": "orbital make-up of the electronic states", "method": {"name": "r²SCAN, with Löwdin's projections of the states", "program": "our DFT code", "known_error": "In our tests on 61 crystals, our DFT code and VASP agreed within 0.05 eV on a centre and 1 point on a share nine times in ten, but another choice of orbitals often changes a share by 10 to 60% of itself, and typically moves a centre by 0.1 eV, or by 0.3 for an early metal's d and 0.7 for a metal's p."}, "notes": ["Our DFT code projects the states on free atoms' orbitals, made orthogonal by Löwdin's method, and our own script averages over energy, so counts and shares are approximate.", "A shell's centre is the mean energy of the middle 80% of its filled states, over all its element's atoms, and its marks are the means around their 10% and 90% points. Its count includes its share of the bonds, so a formally empty shell has one too.", "In our tests against measurement (in arXiv:1505.05245 and arXiv:2007.11150), r²SCAN put the d states of Zn and Cd 1.6 to 3.2 eV too high.", "Energies are from the Fermi level, and states are counted down to −17 eV. A shell may have gaps between its marks, so its centre is a mean and needn't be a level. Weight in a distant band can pull a mark far out, and the centre too.", "Densities of states are of both spins, and are converged to about 5%, except beside narrow peaks and in dips. Those at the Fermi level are averaged over about 0.1 eV, so beside a steep edge they take in its tail.", "The rest of the states lies in shells that aren't named, such as most elements' outer s, or in no orbital, as between the atoms. Most metals' empty p shells aren't projected on, so their neighbours' counts and shares take in part of that weight.", "The empty d shell of Ca is projected on for the shares, and not for the counts.", "The d shell of Ca is wide enough to take in part of the neighbours' states, so its weight at the Fermi level can be too high.", "These states are calculated without spin–orbit coupling, which would split Sn 5p.", "The remaining notes are on the crystal's structure and ground state.", "r²SCAN puts grey tin, the reference for Sn, about 0.1 eV per atom too far below white tin, the metal (against the real difference in Mehl et al., arXiv:2010.07168). So a metal's formation energy can be about 0.1 eV too high for each Sn atom, as our fit to measured intermetallics also finds, with a wide scatter. That changes its energy above the hull only where elemental Sn is a competing phase."], "values": {"filled_shells": {"Zn 3d": {"electrons_per_atom": 10.0, "centre_eV": -7.82, "lower_mark_eV": -8.2, "upper_mark_eV": -7.5}, "Sn 5s": {"electrons_per_atom": 1.6, "centre_eV": -7.43, "lower_mark_eV": -9.9, "upper_mark_eV": -3.1}, "Sn 5p": {"electrons_per_atom": 3.2, "centre_eV": -2.83, "lower_mark_eV": -7.0, "upper_mark_eV": -0.8}}, "states_at_the_fermi_level_per_eV_per_atom": 0.23, "mean_states_per_eV_per_atom_in_ranges_from_the_fermi_level": {"−1.5 to 0 eV": 0.39, "−0.3 to 0 eV": 0.23, "0 to 0.3 eV": 0.27, "0 to 1.5 eV": 0.34}, "shares_at_the_fermi_level_percent": {"Sn 5p": 63, "Ca 3d": 16, "Sn 5s": 8, "Zn 3d": 1, "the rest": 12}, "states_at_the_fermi_level_per_eV_per_atom_of_its_element": {"Ca 3d": 0.2, "Zn 3d": 0.009, "Sn 5s": 0.033, "Sn 5p": 0.27}}, "structure": {"cell": {"a": 6.361, "b": 26.757, "c": 6.358}, "sites": [["Ca", "4c", 0, 0.0955, 0.25], ["Ca", "4c", 0, 0.4028, 0.25], ["Zn", "4c", 0, 0.8511, 0.25], ["Zn", "8e", 0.2817, 0, 0], ["Sn", "4c", 0, 0.5683, 0.25], ["Sn", "4c", 0, 0.9488, 0.25], ["Sn", "16h", 0.2294, 0.3037, 0.5209]], "relaxed_in": "r²SCAN", "starting_structure": "a calculated one from the Materials Project"}, "ground_state": {"method": "r²SCAN", "program": "our DFT code", "energy_above_hull_meV_per_atom": 35, "magnetic_order": "none"}, "notes_on_the_results": {"notes": ["Within 1.5 eV of the Fermi level the density of states, per eV and atom and averaged over about 0.1 eV, is highest (0.57) at the lower end of that range. Within 1.5 eV of the Fermi level it is lowest (0.20) at −0.05 eV."]}, "run_times": {"this_property": ["Our DFT code, r²SCAN single point with density of states, 2 runs (22 atoms, 6×6×6 k-mesh, 11×11×11 k-mesh for the density of states): 2.2 min each on 16 vCPUs (AMD EPYC).", "Of these, the runs added for the analysis of the shells (methods run: r²SCAN) used 36 vCPU-minutes.", "Of these, the runs added for the analysis of the Fermi level (methods run: r²SCAN) used 35 vCPU-minutes.", "A calculation may also rest on runs that weren't added for it."]}}